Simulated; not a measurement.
{"formula": "RbNaB2Cl8", "space_group": "R-3m", "property": "relaxed structure and formation energy", "method": {"name": "r²SCAN+rVV10", "program": "dft"}, "notes": ["A learned potential took the relaxation's first steps, and DFT finished it. No distortion of lower symmetry was looked for, except any that an order of spins or orbitals brings, so the crystal may be unstable against one.", "The hull is built from a list of measured and predicted phases of these elements, in the same method. Most of those were relaxed by a learned potential and then loosely by DFT, which in a few left the potential's cell as it was.", "A label such as Cl1 counts that element's sites, in the structure's order.", "The formation energy is relative to bcc Rb, bcc Na, α-rhombohedral B and Cl₂ molecules.", "The gap of a halide in r²SCAN+rVV10 is typically 25 to 35% too narrow, by our tests."], "structure": {"cell": {"a": 6.45, "c": 23.567}, "sites": [["Rb", "3a", 0, 0, 0], ["Na", "3b", 0, 0, 0.5], ["B", "6c", 0, 0, 0.2301], ["Cl", "6c", 0, 0, 0.1524], ["Cl", "18h", 0.1564, 0.8436, 0.258]], "relaxed_in": "r²SCAN+rVV10", "before_relaxation": {"source": "a calculated one, made by putting other elements into a structure from the Materials Project or the Crystallography Open Database and relaxing it with the learned potential PET-OMat", "space_group": "R-3m", "cell": {"a": 6.626, "c": 25.166}, "sites": [["Rb", "3a", 0, 0, 0], ["Na", "3b", 0, 0, 0.5], ["B", "6c", 0, 0, 0.231], ["Cl", "6c", 0, 0, 0.1582], ["Cl", "18h", 0.153, 0.847, 0.2571]]}}, "values": {"formation_energy_eV_per_atom": -1.55, "energy_above_hull_meV_per_atom": 12, "cohesive_energy_eV_per_atom": 3.64, "band_gap_eV": 5.92, "gap_is_direct": false, "least_direct_gap_eV": 5.96, "density_g_per_cm3": 2.43, "volume_Å3_per_atom": 23.59, "magnetic_order": "none", "dimensions_of_bonding": 3, "is_polar": false, "nearest_neighbours_Å": {"B–Cl": 1.83, "Na–Cl": 2.92, "Rb–Cl": 3.59}, "neighbours": {"Rb": "14 Cl (2 at 3.59 and 12 at 3.68 Å)", "Na": "6 Cl at 2.92 Å", "B": "4 Cl (1 at 1.83 and 3 at 1.87 Å)", "Cl1": "1 B at 1.83 Å and 1 Rb at 3.59 Å", "Cl2": "1 B at 1.87 Å, 1 Na at 2.92 Å and 2 Rb at 3.68 Å"}, "lowest_mixture_of_other_formulas": [{"formula": "RbBCl4", "space_group": "Pnma", "share_of_atoms": 0.5, "formation_energy_eV_per_atom": -1.622, "structure_is_from": "OQMD"}, {"formula": "BCl3", "space_group": "P6_3/m", "share_of_atoms": 0.333, "formation_energy_eV_per_atom": -1.172, "structure_is_from": "the Materials Project"}, {"formula": "NaCl", "space_group": "Fm-3m", "share_of_atoms": 0.167, "formation_energy_eV_per_atom": -2.147, "structure_is_from": "the Materials Project"}], "energy_above_that_mixture_meV_per_atom": 10}, "notes_on_the_results": {"notes": ["Through its 6 Cl, Na shares corners with 6 B. Through its 4 Cl, B shares corners with 3 Na. That count leaves out Rb.", "The crystal lies 12 meV per atom above another structure of this formula, one from Alexandria in space group R-3. That structure has a formation energy of −1.562 eV per atom and 23.4 Å³ per atom, and is listed with 12 atoms in its primitive cell. On its own mesh of k-points, that structure's gap is 6.7 eV in r²SCAN+rVV10.", "No moments survive from a start with parallel spins.", "The band gap is indirect, from a point near k = (0.14, 0, 0.5) to a point near k = (0, 0, 0.86). At their nearest, the two edges' k-points lie 0.19 Å⁻¹ apart. The least direct gap lies at a point near k = (0.02, 0, 0.74). Here k is in the reciprocal axes of the conventional cell."], "on_the_method": {"known_error": "On compounds with a large volume per atom in our tests, it missed measured formation enthalpies by 0.06 eV per atom and volumes by 1.7% on average. Its competing phases and elements may have used any of our builds. Put on one zero, their energies agreed within 0.13 meV per atom in nine of ten, but about one magnetic run in fifty ended in another state."}}, "run_times": {"relaxation_and_ground_state": ["r²SCAN+rVV10 single point, 2 runs (12 atoms): 14 s (196 k-points) and 33 s (36 k-points, spin-polarised) on 4 vCPUs (Intel Xeon).", "r²SCAN+rVV10 relaxation (12 atoms, 36 k-points, 7 steps): 15 s on 4 vCPUs (Intel Xeon).", "r²SCAN+rVV10 single point with band energies, 4 runs (12 atoms, 36 k-points): from 6 s (bands at 25 k-points) to 19 s (bands at 7 k-points) on 4 vCPUs (Intel Xeon), summing to 45 s.", "Together these used 7.1 vCPU-minutes."]}}